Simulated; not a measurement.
{"series": "dissociative adsorption, as the reaction changes (crystal: Si; face: (001)-2×1; cover of the other sites: H; a guest atom: with one Ge atom just under the site; at the two atoms of one dimer (bare Si and bare Si))", "what_changes": "the reaction", "about": "These values are gathered from the members' own records, and the series may have further members that aren't given here. A pair of members is compared in the methods that have both. The methods disagree on it if two put it in opposite orders, each by more than any stated margin, and it's otherwise too close to tell if one is within that margin. Signs are counted likewise. A percentage is null where the mean size is within the margin. Agreement between methods doesn't show that they're right.", "quantities": [{"quantity": "the barrier from the lowest earlier minimum on the surface to the saddle, in eV", "methods_and_checks": [{"for": ["B₂H₆(g) → BH₃* + BH₃(g)", "Si₂H₆(g) → SiH₃* + SiH₃*"], "about": "Plane-wave PAW DFT on slabs in the DFT code, with no zero-point terms. A learned potential proposed the structures, r²SCAN+rVV10 converged them, and any other method is a single point on those. This sort of step missed our check against measurements. Against 3 measured activation energies of hydrides' and HCl's sticking on Si(001) and Ge(001), with zero-point terms added and the lowest of our mechanisms for each, r²SCAN+rVV10 was off by 0.33 eV on average (98% of their mean size), and too low in each. On the same structures the error was 0.26 eV (77%) in HSE06-D3(BJ), 0.21 eV (62%) in rev-vdW-DF2, 0.19 eV (57%) in RPBE. An apparent activation energy of sticking is only a rough measure of the saddle's energy from the gas. RPBE has no dispersion term, so can put a state that dispersion binds, as it does a large adsorbed molecule, far too high. The methods' agreement is therefore also counted without it. A value “on a cluster” is a hybrid's on the slab, corrected to the named method on a cluster that is cut from it, and so isn't independent of that hybrid's."}, {"for": ["Ge₂H₆(g) → GeH₃* + GeH₃*", "SiHCl₃(g) → SiHCl₂* + Cl*", "SiH₂Cl₂(g) → SiH₂Cl* + Cl*"], "about": "Plane-wave PAW DFT on slabs in the DFT code, with no zero-point terms. A learned potential proposed the structures, r²SCAN+rVV10 converged them, and any other method is a single point on those. This sort of step missed our check against measurements. Against 3 measured activation energies of hydrides' and HCl's sticking on Si(001) and Ge(001), with zero-point terms added and the lowest of our mechanisms for each, r²SCAN+rVV10 was off by 0.33 eV on average (98% of their mean size), and too low in each. On the same structures the error was 0.26 eV (77%) in HSE06-D3(BJ), 0.21 eV (62%) in rev-vdW-DF2, 0.19 eV (57%) in RPBE. An apparent activation energy of sticking is only a rough measure of the saddle's energy from the gas. RPBE has no dispersion term, so can put a state that dispersion binds, as it does a large adsorbed molecule, far too high. The methods' agreement is therefore also counted without it."}], "members": [{"member": "B₂H₆(g) → BH₃* + BH₃(g)", "note": "Only a part of the step has a saddle."}, {"member": "Ge₂H₆(g) → GeH₃* + GeH₃*", "note": "No path was found."}, {"member": "SiHCl₃(g) → SiHCl₂* + Cl*", "r²SCAN+rVV10": 0.17, "HSE06-D3(BJ)": 0.13, "rev-vdW-DF2": 0.19, "RPBE": 0.27, "ωB97M-V": 0.19}, {"member": "SiH₂Cl₂(g) → SiH₂Cl* + Cl*", "r²SCAN+rVV10": 0.07, "HSE06-D3(BJ)": 0.03, "rev-vdW-DF2": 0.09, "RPBE": 0.07, "ωB97M-V": 0.13}, {"member": "Si₂H₆(g) → SiH₃* + SiH₃*", "r²SCAN+rVV10": 0.46, "CCSD(T) on a cluster": 0.52, "HSE06-D3(BJ)": 0.39, "rev-vdW-DF2": 0.42, "RPBE": 0.7, "ωB97M-V": 0.47}], "agreement": {"margin": 0.03, "all methods but RPBE and CCSD(T) on a cluster": {"on_each_member's_sign": {"agree": 2, "disagree": 0, "too_close_to_tell": 1}, "on_each_pair's_order": {"agree": 3, "disagree": 0}}, "all methods": {"on_each_member's_sign": {"agree": 2, "disagree": 0, "too_close_to_tell": 1}, "on_each_pair's_order": {"agree": 3, "disagree": 0}}, "HSE06-D3(BJ) against r²SCAN+rVV10": {"on_each_member's_sign": {"agree": 2, "disagree": 0, "too_close_to_tell": 1}, "on_each_pair's_order": {"agree": 3, "disagree": 0}, "mean_difference": -0.05, "mean_absolute_difference_as_percent_of_the_mean_size": 21.4, "mean_absolute_difference_in_changes_between_members_as_percent_of_their_mean_size": 7.7}, "rev-vdW-DF2 against r²SCAN+rVV10": {"on_each_member's_sign": {"agree": 3, "disagree": 0}, "on_each_pair's_order": {"agree": 3, "disagree": 0}, "mean_difference": 0.0, "mean_absolute_difference_as_percent_of_the_mean_size": 11.4, "mean_absolute_difference_in_changes_between_members_as_percent_of_their_mean_size": 15.4}, "ωB97M-V against r²SCAN+rVV10": {"on_each_member's_sign": {"agree": 3, "disagree": 0}, "on_each_pair's_order": {"agree": 3, "disagree": 0}, "mean_difference": 0.03, "mean_absolute_difference_as_percent_of_the_mean_size": 12.9, "mean_absolute_difference_in_changes_between_members_as_percent_of_their_mean_size": 12.8}, "RPBE against r²SCAN+rVV10": {"on_each_member's_sign": {"agree": 3, "disagree": 0}, "on_each_pair's_order": {"agree": 3, "disagree": 0}, "mean_difference": 0.113, "mean_absolute_difference_as_percent_of_the_mean_size": 48.6, "mean_absolute_difference_in_changes_between_members_as_percent_of_their_mean_size": 61.5}}}, {"quantity": "the largest rise on the whole way from the reactants to the products, any desorption included, in eV", "methods_and_checks": [{"for": ["B₂H₆(g) → BH₃* + BH₃(g)", "Si₂H₆(g) → SiH₃* + SiH₃*"], "about": "Plane-wave PAW DFT on slabs in the DFT code, with no zero-point terms. A learned potential proposed the structures, r²SCAN+rVV10 converged them, and any other method is a single point on those. This sort of step missed our check against measurements. Against 3 measured activation energies of hydrides' and HCl's sticking on Si(001) and Ge(001), with zero-point terms added and the lowest of our mechanisms for each, r²SCAN+rVV10 was off by 0.33 eV on average (98% of their mean size), and too low in each. On the same structures the error was 0.26 eV (77%) in HSE06-D3(BJ), 0.21 eV (62%) in rev-vdW-DF2, 0.19 eV (57%) in RPBE. An apparent activation energy of sticking is only a rough measure of the saddle's energy from the gas. RPBE has no dispersion term, so can put a state that dispersion binds, as it does a large adsorbed molecule, far too high. The methods' agreement is therefore also counted without it. A value “on a cluster” is a hybrid's on the slab, corrected to the named method on a cluster that is cut from it, and so isn't independent of that hybrid's."}, {"for": ["Ge₂H₆(g) → GeH₃* + GeH₃*", "SiHCl₃(g) → SiHCl₂* + Cl*", "SiH₂Cl₂(g) → SiH₂Cl* + Cl*"], "about": "Plane-wave PAW DFT on slabs in the DFT code, with no zero-point terms. A learned potential proposed the structures, r²SCAN+rVV10 converged them, and any other method is a single point on those. This sort of step missed our check against measurements. Against 3 measured activation energies of hydrides' and HCl's sticking on Si(001) and Ge(001), with zero-point terms added and the lowest of our mechanisms for each, r²SCAN+rVV10 was off by 0.33 eV on average (98% of their mean size), and too low in each. On the same structures the error was 0.26 eV (77%) in HSE06-D3(BJ), 0.21 eV (62%) in rev-vdW-DF2, 0.19 eV (57%) in RPBE. An apparent activation energy of sticking is only a rough measure of the saddle's energy from the gas. RPBE has no dispersion term, so can put a state that dispersion binds, as it does a large adsorbed molecule, far too high. The methods' agreement is therefore also counted without it."}], "members": [{"member": "B₂H₆(g) → BH₃* + BH₃(g)", "r²SCAN+rVV10": 0.59, "CCSD(T) on a cluster": 0.41, "HSE06-D3(BJ)": 0.64, "rev-vdW-DF2": 0.56, "RPBE": 0.33, "ωB97M-V": 0.44}, {"member": "Ge₂H₆(g) → GeH₃* + GeH₃*", "note": "No path was found."}, {"member": "SiHCl₃(g) → SiHCl₂* + Cl*", "r²SCAN+rVV10": 0.17, "HSE06-D3(BJ)": 0.13, "rev-vdW-DF2": 0.19, "RPBE": 0.44, "ωB97M-V": 0.19}, {"member": "SiH₂Cl₂(g) → SiH₂Cl* + Cl*", "r²SCAN+rVV10": 0.07, "HSE06-D3(BJ)": 0.03, "rev-vdW-DF2": 0.09, "RPBE": 0.2, "ωB97M-V": 0.13}, {"member": "Si₂H₆(g) → SiH₃* + SiH₃*", "r²SCAN+rVV10": 0.46, "CCSD(T) on a cluster": 0.52, "HSE06-D3(BJ)": 0.39, "rev-vdW-DF2": 0.42, "RPBE": 0.85, "ωB97M-V": 0.47}], "agreement": {"margin": 0.03, "all methods but CCSD(T) on a cluster and RPBE": {"on_each_member's_sign": {"agree": 3, "disagree": 0, "too_close_to_tell": 1}, "on_each_pair's_order": {"agree": 5, "disagree": 0, "too_close_to_tell": 1}}, "all methods": {"on_each_member's_sign": {"agree": 3, "disagree": 0, "too_close_to_tell": 1}, "on_each_pair's_order": {"agree": 4, "disagree": 2}}, "HSE06-D3(BJ) against r²SCAN+rVV10": {"on_each_member's_sign": {"agree": 3, "disagree": 0, "too_close_to_tell": 1}, "on_each_pair's_order": {"agree": 6, "disagree": 0}, "mean_difference": -0.025, "mean_absolute_difference_as_percent_of_the_mean_size": 15.5, "mean_absolute_difference_in_changes_between_members_as_percent_of_their_mean_size": 19.5}, "rev-vdW-DF2 against r²SCAN+rVV10": {"on_each_member's_sign": {"agree": 4, "disagree": 0}, "on_each_pair's_order": {"agree": 6, "disagree": 0}, "mean_difference": -0.0075, "mean_absolute_difference_as_percent_of_the_mean_size": 8.5, "mean_absolute_difference_in_changes_between_members_as_percent_of_their_mean_size": 12.4}, "ωB97M-V against r²SCAN+rVV10": {"on_each_member's_sign": {"agree": 4, "disagree": 0}, "on_each_pair's_order": {"agree": 5, "disagree": 0, "too_close_to_tell": 1}, "mean_difference": -0.015, "mean_absolute_difference_as_percent_of_the_mean_size": 18.6, "mean_absolute_difference_in_changes_between_members_as_percent_of_their_mean_size": 34.6}, "RPBE against r²SCAN+rVV10": {"on_each_member's_sign": {"agree": 4, "disagree": 0}, "on_each_pair's_order": {"agree": 4, "disagree": 2}, "mean_difference": 0.133, "mean_absolute_difference_as_percent_of_the_mean_size": 81.4, "mean_absolute_difference_in_changes_between_members_as_percent_of_their_mean_size": 113.0}, "CCSD(T) on a cluster against r²SCAN+rVV10": {"on_each_member's_sign": {"agree": 2, "disagree": 0}, "on_each_pair's_order": {"agree": 0, "disagree": 1}, "mean_difference": -0.06, "mean_absolute_difference_as_percent_of_the_mean_size": 22.9, "mean_absolute_difference_in_changes_between_members_as_percent_of_their_mean_size": 184.6}}}, {"quantity": "the saddle's energy from the gas, in eV", "methods_and_checks": [{"for": ["B₂H₆(g) → BH₃* + BH₃(g)", "Si₂H₆(g) → SiH₃* + SiH₃*"], "about": "Plane-wave PAW DFT on slabs in the DFT code, with no zero-point terms. A learned potential proposed the structures, r²SCAN+rVV10 converged them, and any other method is a single point on those. This sort of step missed our check against measurements. Against 3 measured activation energies of hydrides' and HCl's sticking on Si(001) and Ge(001), with zero-point terms added and the lowest of our mechanisms for each, r²SCAN+rVV10 was off by 0.33 eV on average (98% of their mean size), and too low in each. On the same structures the error was 0.26 eV (77%) in HSE06-D3(BJ), 0.21 eV (62%) in rev-vdW-DF2, 0.19 eV (57%) in RPBE. An apparent activation energy of sticking is only a rough measure of the saddle's energy from the gas. RPBE has no dispersion term, so can put a state that dispersion binds, as it does a large adsorbed molecule, far too high. The methods' agreement is therefore also counted without it. A value “on a cluster” is a hybrid's on the slab, corrected to the named method on a cluster that is cut from it, and so isn't independent of that hybrid's."}, {"for": ["Ge₂H₆(g) → GeH₃* + GeH₃*", "SiHCl₃(g) → SiHCl₂* + Cl*", "SiH₂Cl₂(g) → SiH₂Cl* + Cl*"], "about": "Plane-wave PAW DFT on slabs in the DFT code, with no zero-point terms. A learned potential proposed the structures, r²SCAN+rVV10 converged them, and any other method is a single point on those. This sort of step missed our check against measurements. Against 3 measured activation energies of hydrides' and HCl's sticking on Si(001) and Ge(001), with zero-point terms added and the lowest of our mechanisms for each, r²SCAN+rVV10 was off by 0.33 eV on average (98% of their mean size), and too low in each. On the same structures the error was 0.26 eV (77%) in HSE06-D3(BJ), 0.21 eV (62%) in rev-vdW-DF2, 0.19 eV (57%) in RPBE. An apparent activation energy of sticking is only a rough measure of the saddle's energy from the gas. RPBE has no dispersion term, so can put a state that dispersion binds, as it does a large adsorbed molecule, far too high. The methods' agreement is therefore also counted without it."}], "members": [{"member": "B₂H₆(g) → BH₃* + BH₃(g)", "note": "Only a part of the step has a saddle."}, {"member": "Ge₂H₆(g) → GeH₃* + GeH₃*", "note": "No path was found."}, {"member": "SiHCl₃(g) → SiHCl₂* + Cl*", "r²SCAN+rVV10": -0.16, "HSE06-D3(BJ)": -0.36, "rev-vdW-DF2": -0.16, "RPBE": 0.44, "ωB97M-V": -0.26}, {"member": "SiH₂Cl₂(g) → SiH₂Cl* + Cl*", "r²SCAN+rVV10": -0.32, "HSE06-D3(BJ)": -0.49, "rev-vdW-DF2": -0.3, "RPBE": 0.2, "ωB97M-V": -0.41}, {"member": "Si₂H₆(g) → SiH₃* + SiH₃*", "r²SCAN+rVV10": 0.01, "CCSD(T) on a cluster": 0.06, "HSE06-D3(BJ)": -0.25, "rev-vdW-DF2": 0.0, "RPBE": 0.85, "ωB97M-V": -0.11}], "agreement": {"margin": 0.03, "all methods but RPBE and CCSD(T) on a cluster": {"on_each_member's_sign": {"agree": 2, "disagree": 0, "too_close_to_tell": 1}, "on_each_pair's_order": {"agree": 3, "disagree": 0}}, "all methods": {"on_each_member's_sign": {"agree": 0, "disagree": 3}, "on_each_pair's_order": {"agree": 3, "disagree": 0}}, "HSE06-D3(BJ) against r²SCAN+rVV10": {"on_each_member's_sign": {"agree": 2, "disagree": 0, "too_close_to_tell": 1}, "on_each_pair's_order": {"agree": 3, "disagree": 0}, "mean_difference": -0.21, "mean_absolute_difference_as_percent_of_the_mean_size": 128.6, "mean_absolute_difference_in_changes_between_members_as_percent_of_their_mean_size": 27.3}, "rev-vdW-DF2 against r²SCAN+rVV10": {"on_each_member's_sign": {"agree": 2, "disagree": 0, "too_close_to_tell": 1}, "on_each_pair's_order": {"agree": 3, "disagree": 0}, "mean_difference": 0.00333, "mean_absolute_difference_as_percent_of_the_mean_size": 6.1, "mean_absolute_difference_in_changes_between_members_as_percent_of_their_mean_size": 9.1}, "ωB97M-V against r²SCAN+rVV10": {"on_each_member's_sign": {"agree": 2, "disagree": 0, "too_close_to_tell": 1}, "on_each_pair's_order": {"agree": 3, "disagree": 0}, "mean_difference": -0.103, "mean_absolute_difference_as_percent_of_the_mean_size": 63.3, "mean_absolute_difference_in_changes_between_members_as_percent_of_their_mean_size": 9.1}, "RPBE against r²SCAN+rVV10": {"on_each_member's_sign": {"agree": 0, "disagree": 2, "too_close_to_tell": 1}, "on_each_pair's_order": {"agree": 3, "disagree": 0}, "mean_difference": 0.653, "mean_absolute_difference_as_percent_of_the_mean_size": 400.0, "mean_absolute_difference_in_changes_between_members_as_percent_of_their_mean_size": 97.0}}}, {"quantity": "the adsorption energy, in eV", "methods_and_checks": [{"for": ["B₂H₆(g) → BH₃* + BH₃(g)", "Si₂H₆(g) → SiH₃* + SiH₃*"], "about": "Plane-wave PAW DFT on slabs in the DFT code, with no zero-point terms. A learned potential proposed the structures, r²SCAN+rVV10 converged them, and any other method is a single point on those. This sort of step missed our check against measurements. Against 3 measured activation energies of hydrides' and HCl's sticking on Si(001) and Ge(001), with zero-point terms added and the lowest of our mechanisms for each, r²SCAN+rVV10 was off by 0.33 eV on average (98% of their mean size), and too low in each. On the same structures the error was 0.26 eV (77%) in HSE06-D3(BJ), 0.21 eV (62%) in rev-vdW-DF2, 0.19 eV (57%) in RPBE. An apparent activation energy of sticking is only a rough measure of the saddle's energy from the gas. RPBE has no dispersion term, so can put a state that dispersion binds, as it does a large adsorbed molecule, far too high. The methods' agreement is therefore also counted without it. A value “on a cluster” is a hybrid's on the slab, corrected to the named method on a cluster that is cut from it, and so isn't independent of that hybrid's."}, {"for": ["Ge₂H₆(g) → GeH₃* + GeH₃*", "SiHCl₃(g) → SiHCl₂* + Cl*", "SiH₂Cl₂(g) → SiH₂Cl* + Cl*"], "about": "Plane-wave PAW DFT on slabs in the DFT code, with no zero-point terms. A learned potential proposed the structures, r²SCAN+rVV10 converged them, and any other method is a single point on those. This sort of step missed our check against measurements. Against 3 measured activation energies of hydrides' and HCl's sticking on Si(001) and Ge(001), with zero-point terms added and the lowest of our mechanisms for each, r²SCAN+rVV10 was off by 0.33 eV on average (98% of their mean size), and too low in each. On the same structures the error was 0.26 eV (77%) in HSE06-D3(BJ), 0.21 eV (62%) in rev-vdW-DF2, 0.19 eV (57%) in RPBE. An apparent activation energy of sticking is only a rough measure of the saddle's energy from the gas. RPBE has no dispersion term, so can put a state that dispersion binds, as it does a large adsorbed molecule, far too high. The methods' agreement is therefore also counted without it."}], "members": [{"member": "B₂H₆(g) → BH₃* + BH₃(g)", "r²SCAN+rVV10": -0.28, "CCSD(T) on a cluster": -0.24, "HSE06-D3(BJ)": -0.35, "rev-vdW-DF2": -0.27, "RPBE": 0.11, "ωB97M-V": -0.34}, {"member": "Ge₂H₆(g) → GeH₃* + GeH₃*", "r²SCAN+rVV10": -0.51, "HSE06-D3(BJ)": -0.69, "rev-vdW-DF2": -0.5, "RPBE": 0.21, "ωB97M-V": -0.61}, {"member": "SiHCl₃(g) → SiHCl₂* + Cl*", "r²SCAN+rVV10": -0.33, "HSE06-D3(BJ)": -0.49, "rev-vdW-DF2": -0.35, "RPBE": 0.17, "ωB97M-V": -0.45}, {"member": "SiH₂Cl₂(g) → SiH₂Cl* + Cl*", "r²SCAN+rVV10": -0.39, "HSE06-D3(BJ)": -0.53, "rev-vdW-DF2": -0.39, "RPBE": 0.13, "ωB97M-V": -0.54}, {"member": "Si₂H₆(g) → SiH₃* + SiH₃*", "r²SCAN+rVV10": -0.46, "CCSD(T) on a cluster": -0.46, "HSE06-D3(BJ)": -0.64, "rev-vdW-DF2": -0.42, "RPBE": 0.15, "ωB97M-V": -0.58}], "agreement": {"margin": 0.03, "all methods but CCSD(T) on a cluster and RPBE": {"on_each_member's_sign": {"agree": 5, "disagree": 0}, "on_each_pair's_order": {"agree": 8, "disagree": 0, "too_close_to_tell": 2}}, "all methods": {"on_each_member's_sign": {"agree": 0, "disagree": 5}, "on_each_pair's_order": {"agree": 1, "disagree": 6, "too_close_to_tell": 3}}, "HSE06-D3(BJ) against r²SCAN+rVV10": {"on_each_member's_sign": {"agree": 5, "disagree": 0}, "on_each_pair's_order": {"agree": 10, "disagree": 0}, "mean_difference": -0.146, "mean_absolute_difference_as_percent_of_the_mean_size": 37.1, "mean_absolute_difference_in_changes_between_members_as_percent_of_their_mean_size": 44.1}, "rev-vdW-DF2 against r²SCAN+rVV10": {"on_each_member's_sign": {"agree": 5, "disagree": 0}, "on_each_pair's_order": {"agree": 9, "disagree": 0, "too_close_to_tell": 1}, "mean_difference": 0.008, "mean_absolute_difference_as_percent_of_the_mean_size": 4.1, "mean_absolute_difference_in_changes_between_members_as_percent_of_their_mean_size": 22.0}, "ωB97M-V against r²SCAN+rVV10": {"on_each_member's_sign": {"agree": 5, "disagree": 0}, "on_each_pair's_order": {"agree": 9, "disagree": 0, "too_close_to_tell": 1}, "mean_difference": -0.11, "mean_absolute_difference_as_percent_of_the_mean_size": 27.9, "mean_absolute_difference_in_changes_between_members_as_percent_of_their_mean_size": 33.9}, "RPBE against r²SCAN+rVV10": {"on_each_member's_sign": {"agree": 0, "disagree": 5}, "on_each_pair's_order": {"agree": 1, "disagree": 6, "too_close_to_tell": 3}, "mean_difference": 0.548, "mean_absolute_difference_as_percent_of_the_mean_size": 139.1, "mean_absolute_difference_in_changes_between_members_as_percent_of_their_mean_size": 130.5}, "CCSD(T) on a cluster against r²SCAN+rVV10": {"on_each_member's_sign": {"agree": 2, "disagree": 0}, "on_each_pair's_order": {"agree": 1, "disagree": 0}, "mean_difference": 0.02, "mean_absolute_difference_as_percent_of_the_mean_size": 5.4, "mean_absolute_difference_in_changes_between_members_as_percent_of_their_mean_size": 22.2}}}, {"quantity": "the reaction energy, in eV", "methods_and_checks": [{"for": ["B₂H₆(g) → BH₃* + BH₃(g)", "Si₂H₆(g) → SiH₃* + SiH₃*"], "about": "Plane-wave PAW DFT on slabs in the DFT code, with no zero-point terms. A learned potential proposed the structures, r²SCAN+rVV10 converged them, and any other method is a single point on those. This sort of step missed our check against measurements. Against 3 measured activation energies of hydrides' and HCl's sticking on Si(001) and Ge(001), with zero-point terms added and the lowest of our mechanisms for each, r²SCAN+rVV10 was off by 0.33 eV on average (98% of their mean size), and too low in each. On the same structures the error was 0.26 eV (77%) in HSE06-D3(BJ), 0.21 eV (62%) in rev-vdW-DF2, 0.19 eV (57%) in RPBE. An apparent activation energy of sticking is only a rough measure of the saddle's energy from the gas. RPBE has no dispersion term, so can put a state that dispersion binds, as it does a large adsorbed molecule, far too high. The methods' agreement is therefore also counted without it. A value “on a cluster” is a hybrid's on the slab, corrected to the named method on a cluster that is cut from it, and so isn't independent of that hybrid's."}, {"for": ["Ge₂H₆(g) → GeH₃* + GeH₃*", "SiHCl₃(g) → SiHCl₂* + Cl*", "SiH₂Cl₂(g) → SiH₂Cl* + Cl*"], "about": "Plane-wave PAW DFT on slabs in the DFT code, with no zero-point terms. A learned potential proposed the structures, r²SCAN+rVV10 converged them, and any other method is a single point on those. This sort of step missed our check against measurements. Against 3 measured activation energies of hydrides' and HCl's sticking on Si(001) and Ge(001), with zero-point terms added and the lowest of our mechanisms for each, r²SCAN+rVV10 was off by 0.33 eV on average (98% of their mean size), and too low in each. On the same structures the error was 0.26 eV (77%) in HSE06-D3(BJ), 0.21 eV (62%) in rev-vdW-DF2, 0.19 eV (57%) in RPBE. An apparent activation energy of sticking is only a rough measure of the saddle's energy from the gas. RPBE has no dispersion term, so can put a state that dispersion binds, as it does a large adsorbed molecule, far too high. The methods' agreement is therefore also counted without it."}], "members": [{"member": "B₂H₆(g) → BH₃* + BH₃(g)", "r²SCAN+rVV10": -0.13, "CCSD(T) on a cluster": -0.19, "HSE06-D3(BJ)": -0.07, "rev-vdW-DF2": 0.0, "RPBE": 0.2, "ωB97M-V": -0.25}, {"member": "Ge₂H₆(g) → GeH₃* + GeH₃*", "r²SCAN+rVV10": -2.67, "HSE06-D3(BJ)": -2.87, "rev-vdW-DF2": -2.46, "RPBE": -1.85, "ωB97M-V": -2.8}, {"member": "SiHCl₃(g) → SiHCl₂* + Cl*", "r²SCAN+rVV10": -2.47, "HSE06-D3(BJ)": -2.69, "rev-vdW-DF2": -2.31, "RPBE": -1.58, "ωB97M-V": -2.62}, {"member": "SiH₂Cl₂(g) → SiH₂Cl* + Cl*", "r²SCAN+rVV10": -2.4, "HSE06-D3(BJ)": -2.57, "rev-vdW-DF2": -2.23, "RPBE": -1.65, "ωB97M-V": -2.51}, {"member": "Si₂H₆(g) → SiH₃* + SiH₃*", "r²SCAN+rVV10": -2.67, "CCSD(T) on a cluster": -2.77, "HSE06-D3(BJ)": -2.86, "rev-vdW-DF2": -2.48, "RPBE": -1.88, "ωB97M-V": -2.8}], "agreement": {"margin": 0.03, "all methods but CCSD(T) on a cluster and RPBE": {"on_each_member's_sign": {"agree": 4, "disagree": 0, "too_close_to_tell": 1}, "on_each_pair's_order": {"agree": 9, "disagree": 0, "too_close_to_tell": 1}}, "all methods": {"on_each_member's_sign": {"agree": 4, "disagree": 1}, "on_each_pair's_order": {"agree": 8, "disagree": 1, "too_close_to_tell": 1}}, "HSE06-D3(BJ) against r²SCAN+rVV10": {"on_each_member's_sign": {"agree": 5, "disagree": 0}, "on_each_pair's_order": {"agree": 9, "disagree": 0, "too_close_to_tell": 1}, "mean_difference": -0.144, "mean_absolute_difference_as_percent_of_the_mean_size": 8.1, "mean_absolute_difference_in_changes_between_members_as_percent_of_their_mean_size": 11.0}, "rev-vdW-DF2 against r²SCAN+rVV10": {"on_each_member's_sign": {"agree": 4, "disagree": 0, "too_close_to_tell": 1}, "on_each_pair's_order": {"agree": 9, "disagree": 0, "too_close_to_tell": 1}, "mean_difference": 0.172, "mean_absolute_difference_as_percent_of_the_mean_size": 8.3, "mean_absolute_difference_in_changes_between_members_as_percent_of_their_mean_size": 3.6}, "ωB97M-V against r²SCAN+rVV10": {"on_each_member's_sign": {"agree": 5, "disagree": 0}, "on_each_pair's_order": {"agree": 9, "disagree": 0, "too_close_to_tell": 1}, "mean_difference": -0.128, "mean_absolute_difference_as_percent_of_the_mean_size": 6.2, "mean_absolute_difference_in_changes_between_members_as_percent_of_their_mean_size": 1.7}, "RPBE against r²SCAN+rVV10": {"on_each_member's_sign": {"agree": 4, "disagree": 1}, "on_each_pair's_order": {"agree": 8, "disagree": 1, "too_close_to_tell": 1}, "mean_difference": 0.716, "mean_absolute_difference_as_percent_of_the_mean_size": 34.6, "mean_absolute_difference_in_changes_between_members_as_percent_of_their_mean_size": 22.2}, "CCSD(T) on a cluster against r²SCAN+rVV10": {"on_each_member's_sign": {"agree": 2, "disagree": 0}, "on_each_pair's_order": {"agree": 1, "disagree": 0}, "mean_difference": -0.08, "mean_absolute_difference_as_percent_of_the_mean_size": 5.7, "mean_absolute_difference_in_changes_between_members_as_percent_of_their_mean_size": 1.6}}}]}